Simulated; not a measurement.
{"formula": "Cu2S2O7", "space_group": "C2/c", "property": "electric field gradients and quadrupole couplings", "method": {"name": "r²SCAN", "program": "dft", "known_error": "In our tests on 74 crystals, 83 quadrupole couplings of various elements lay typically 10% from the measured ones, and within 25% four times in five, though small ones can be far off."}, "notes": ["The gradients are for atoms at rest. Vzz is the tensor's principal value of largest size. A coupling is the size of eQVzz/h, for the isotope's tabulated quadrupole moment Q (Stone, IAEA, INDC(NDS)-0833, 2021). A site's number counts its element's sites in the structure's order.", "The remaining notes are on the crystal's structure and ground state.", "r²SCAN binds monovalent Cu in oxides too weakly against divalent Cu and the metal, by about 0.1 eV for each Cu atom in our test against measurement. So it makes Cu₂O unstable against CuO and Cu, though the real one is stable.", "r²SCAN puts Cu's and Ag's filled d levels too high, so such a compound's gap is typically 0.8 to 1.5 eV too narrow, and can close."], "caution": "Some of these results are doubtful; see the notes after them.", "structure": {"cell": {"a": 7.042, "b": 8.604, "c": 10.582, "beta": 111.82}, "sites": [["Cu", "8f", 0.1925, 0.0451, 0.0171], ["S", "8f", 0.2231, 0.183, 0.2984], ["O", "4e", 0, 0.2705, 0.25], ["O", "8f", 0.1453, 0.2093, 0.6052], ["O", "8f", 0.1982, 0.0311, 0.3519], ["O", "8f", 0.2358, 0.3314, 0.8262]], "relaxed_in": "r²SCAN", "starting_structure": "a calculated one from the Alexandria database"}, "values": {"sites": {"Cu": {"Vzz_1e21_V_per_m2": -7.32, "asymmetry": 0.83, "Vzz_axis": "towards a neighbouring O", "isotope": "63Cu", "quadrupole_coupling_size_MHz": 38.9, "highest_NQR_line_MHz": 21.6}, "S": {"Vzz_1e21_V_per_m2": 6.82, "asymmetry": 0.41, "isotope": "33S", "quadrupole_coupling_size_MHz": 11.4, "highest_NQR_line_MHz": 5.88}, "O1": {"Vzz_1e21_V_per_m2": 17.6, "asymmetry": 0.73, "isotope": "17O", "quadrupole_coupling_size_MHz": 10.9, "highest_NQR_line_MHz": 3.02}, "O2": {"Vzz_1e21_V_per_m2": 13.3, "asymmetry": 0.25, "isotope": "17O", "quadrupole_coupling_size_MHz": 8.23, "highest_NQR_line_MHz": 2.44}, "O3": {"Vzz_1e21_V_per_m2": 14.0, "asymmetry": 0.09, "isotope": "17O", "quadrupole_coupling_size_MHz": 8.67, "highest_NQR_line_MHz": 2.6}, "O4": {"Vzz_1e21_V_per_m2": 14.5, "asymmetry": 0.09, "isotope": "17O", "quadrupole_coupling_size_MHz": 8.96, "highest_NQR_line_MHz": 2.68}}}, "ground_state": {"method": "r²SCAN", "program": "dft", "energy_above_hull_meV_per_atom": 159, "magnetic_order": "none"}, "notes_on_the_results": {"notes": ["By Löwdin's projections, Cu's d orbitals hold 9.77 electrons, and dxy + dx²−y² − (dxz + dyz)/2 − dz² is +0.17, with z along the axis of Vzz. These counts move charge from anions to cations, so they compare only between sites with like neighbours, and to about 0.03 electron. A positive imbalance makes Vzz more positive, but uneven p orbitals, which aren't counted, often outweigh it.", "Where the asymmetry is near 1, Vzz's sign and axis say little.", "The remaining notes are on the crystal's structure and ground state.", "Another structure of this formula, one built by analogy with a form of Ag₂S₂O₇, in space group P-1, lies 12 meV per atom below the crystal."]}, "run_times": {"this_property": ["r²SCAN single point with electric field gradients (22 atoms, 135 k-points): 11 s on 16 vCPUs (AMD EPYC).", "r²SCAN single point (22 atoms, 135 k-points): 13 s on 16 vCPUs (AMD EPYC).", "Together these used 6.4 vCPU-minutes."]}}